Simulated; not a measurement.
{"formula": "Sr3CaI8", "space_group": "R-3m", "property": "Bader charges", "method": {"name": "r²SCAN+rVV10, with Bader's analysis of the density", "program": "our DFT code", "known_error": "In our tests on over 100 crystals, our DFT code's and VASP's mean charges of an element differed by 0.01 e in the median, and by about 0.3 e at most, in perchlorates, where our DFT code's match a calculation with all the electrons."}, "notes": ["A Bader charge is not an oxidation state: in a salt it's usually smaller, and in an alloy it also counts how the atoms share the space.", "Our own script averages the atoms' charges, and gives any maximum of the density on a bond between two like atoms of a non-metal or metalloid to those atoms.", "The values leave out spin–orbit coupling.", "The remaining notes are on the crystal's structure and ground state.", "The gap of a halide in r²SCAN+rVV10 is typically 25 to 35% too narrow, by our tests.", "With spin–orbit coupling a gap in r²SCAN+rVV10 is usually too narrow, so it needn't be nearer the real one than the gap without."], "caution": "The crystal's structure or ground state is in some doubt; see the notes after the results.", "structure": {"cell": {"a": 9.376, "c": 20.917}, "sites": [["Sr", "9d", 0.5, 0, 0.5], ["Ca", "3b", 0, 0, 0.5], ["I", "6c", 0, 0, 0.2535], ["I", "18h", 0.1605, 0.8395, 0.5851]], "relaxed_in": "r²SCAN+rVV10", "starting_structure": "a calculated one from the Alexandria database"}, "values": {"mean_charges_e": {"Sr": 1.54, "Ca": 1.53, "I": -0.77}, "mean_basin_volumes_Å3": {"Sr": 20.4, "Ca": 14.8, "I": 55.6}}, "ground_state": {"method": "r²SCAN+rVV10", "program": "our DFT code", "energy_above_hull_meV_per_atom": 14, "magnetic_order": "none"}, "notes_on_the_results": {"notes": ["The remaining notes are on the crystal's structure and ground state.", "Learned potentials relaxed some other structures of this formula and put them higher, and DFT didn't calculate them, so one may still be lower."]}, "run_times": {"this_property": ["Our DFT code, r²SCAN+rVV10 single point with Bader charges (12 atoms, 80 k-points): 62 s on 4 vCPUs (Intel Xeon)."]}}